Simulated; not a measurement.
{"formula": "NiAu2Zn2", "space_group": "C2/m", "property": "plasma frequency and Fermi velocity", "method": {"name": "r²SCAN", "program": "The DFT code and BoltzTraP2 26.3.1", "known_error": "In our tests on 28 metals, its plasma frequencies missed the measured ones by 13% in the median and were mostly too high, most of all in the magnets Fe and FeSn, at 1.7 and 2.6 times the measured."}, "notes": ["BoltzTraP2 interpolated the bands from 746 irreducible k-points. The sums over the Fermi surface are at 300 K, without spin–orbit coupling. The plasma frequency is Drude's, unscreened. All electrons are taken to have one mean free path λ, which isn't calculated. Correlations that make electrons heavier are left out."], "caution": "The crystal's structure or ground state is in some doubt; see the notes after the results.", "values": {"plasma_frequency_eV": 6.86, "rms_fermi_velocity_1e5_m_per_s": 8.49, "resistivity_times_mean_free_path_1e-16_ohm_m2": 9.07, "lowest_plasma_frequency_eV": 6.51, "highest_plasma_frequency_eV": 7.06, "resistivity_times_mean_free_path_along_best_axis_1e-16_ohm_m2": 8.85, "resistivity_times_mean_free_path_along_worst_axis_1e-16_ohm_m2": 9.49}, "structure": {"cell": {"a": 9.078, "b": 3.774, "c": 6.03, "beta": 135.15}, "sites": [["Ni", "2a", 0, 0, 0], ["Au", "4i", 0.2132, 0, 0.791], ["Zn", "4i", 0.4099, 0, 0.6201]], "relaxed_in": "r²SCAN", "starting_structure": "a calculated one from the Alexandria database"}, "ground_state": {"method": "r²SCAN", "program": "dft", "energy_above_hull_meV_per_atom": 65, "magnetic_order": "none"}, "notes_on_the_results": {"notes": ["The plasma frequency is 7.06 eV at 18° from the normal to the ab plane, 7.00 along b and 6.51 at 18° from a, with a root mean square of 6.86. On their own k-mesh, these sums have 0.36 states per eV and atom at the Fermi level.", "The resistivity times λ is 8.85 × 10⁻¹⁶ Ω m² along b, 8.90 at 5° from c and 9.49 at 5° from the normal to the bc plane, with a harmonic mean of 9.07.", "The remaining notes are on the crystal's structure and ground state.", "The crystal's relaxation moved far from the starting structure."]}, "run_times": {"this_property": ["r²SCAN single point with band energies, 2 runs (5 atoms, 648 k-points): 20 s (bands at 280 k-points) and 21 s (bands at 320 k-points) on 4 vCPUs (AMD EPYC).", "r²SCAN single point with band energies (5 atoms, 648 k-points, bands at 746 k-points): 10 s on 16 vCPUs (AMD EPYC).", "BoltzTraP2, band interpolation and Boltzmann transport, 2 runs (5 atoms, 4 bands): 9 s (280 irreducible k-points) and 9 s (746 irreducible k-points) on 4 vCPUs (Intel Xeon).", "Together these used 6.6 vCPU-minutes."]}}